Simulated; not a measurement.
{"formula": "La2ONBr", "space_group": "C2/m", "property": "spin–orbit splittings at the band edges", "method": {"name": "r²SCAN with spin–orbit coupling", "program": "dft", "known_error": "In our tests on 11 semiconductors with no atom heavier than tellurium, r²SCAN's split-off energies were typically 5% under the measured ones (in Carrier and Wei, arXiv:cond-mat/0403409), while its gaps are usually too narrow, and its spin splittings have had only one test against measurement (Sakano et al., arXiv:1205.3005)."}, "notes": ["The bands, and so the gap, were made self-consistent with spin–orbit coupling, with no atom moved.", "The crystal has an inversion, which with time reversal keeps every level twofold, so no band's spins are split.", "Coordinates of k are in the reciprocal axes of the conventional cell.", "The remaining notes are on the crystal's structure and ground state.", "The gap in r²SCAN is typically 20 to 30% too narrow, by our tests."], "caution": "The crystal's structure or ground state is in some doubt; see the notes after the results.", "structure": {"cell": {"a": 13.461, "b": 4.115, "c": 10.165, "beta": 125.03}, "sites": [["La", "4i", 0.0465, 0, 0.2957], ["La", "4i", 0.3339, 0, 0.943], ["O", "4i", 0.4445, 0, 0.8092], ["N", "4i", 0.1406, 0, 0.9201], ["Br", "4i", 0.3319, 0, 0.3835]], "relaxed_in": "r²SCAN", "starting_structure": "a calculated one from the Alexandria database"}, "values": {"r²SCAN_gap_without_the_coupling_eV": 2.51, "r²SCAN_gap_with_the_coupling_eV": 2.51, "valence_top_at": "near k = (1, 0.42, −0.5)", "conduction_bottom_at": "near k = (0, 0.43, 0.02)", "valence_spin_splitting_meV": 0, "valence_spin_splitting_coefficient_α_eV_Å": 0, "conduction_spin_splitting_meV": 0, "conduction_spin_splitting_coefficient_α_eV_Å": 0}, "ground_state": {"method": "r²SCAN", "program": "dft", "energy_above_hull_meV_per_atom": 21, "magnetic_order": "none"}, "notes_on_the_results": {"notes": ["Without the coupling, neither edge is a threefold level that lies clear of the other bands, so no split-off energy is given.", "The remaining notes are on the crystal's structure and ground state.", "The crystal lies 21 meV per atom above another structure of this formula, one built by analogy with a form of La₂ONI, in space group C2/m too but with its atoms arranged differently."]}, "run_times": {"this_property": ["r²SCAN+SOC single point with band energies (10 atoms, 48 k-points, with a search for the band edges over many further k-points): 8 s on 16 vCPUs (AMD EPYC)."]}}